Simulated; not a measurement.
{"formula": "CrCoIr2", "space_group": "Cmcm", "property": "Bader charges", "method": {"name": "r²SCAN, with Bader's analysis of the density", "program": "our DFT code", "known_error": "In our tests on over 100 crystals, our DFT code's and VASP's mean charges of an element differed by 0.01 e in the median, and by about 0.3 e at most, in perchlorates, where our DFT code's match a calculation with all the electrons."}, "notes": ["A Bader charge is not an oxidation state: in a salt it's usually smaller, and in an alloy it also counts how the atoms share the space.", "Our own script averages the atoms' charges, and gives any maximum of the density on a bond between two like atoms of a non-metal or metalloid to those atoms.", "Electrons between the atoms, as in an electride, count as an atom's unless the density has a maximum there.", "The values leave out spin–orbit coupling.", "The remaining notes are on the crystal's structure and ground state.", "r²SCAN puts the magnetic metals Cr, Fe and Co too low in energy beside many of their compounds, so one that has been made can seem unstable, most of all where that element is among its competing phases.", "r²SCAN can give a metal moments that are too large, or that the real one lacks, and can choose the wrong order."], "values": {"mean_charges_e": {"Cr": 1.03, "Co": 0.36, "Ir": -0.7}, "mean_basin_volumes_Å3": {"Cr": 9.1, "Co": 9.9, "Ir": 16.7}}, "structure": {"cell": {"a": 5.457, "b": 9.062, "c": 4.238}, "sites": [["Cr", "4c", 0, 0.1609, 0.25], ["Co", "4c", 0, 0.6651, 0.25], ["Ir", "8g", 0.2455, 0.4087, 0.25]], "relaxed_in": "r²SCAN", "starting_structure": "a calculated one from the Open Quantum Materials Database"}, "ground_state": {"method": "r²SCAN", "program": "our DFT code", "energy_above_hull_meV_per_atom": 49, "magnetic_order": "ferrimagnetic"}, "run_times": {"this_property": ["Our DFT code, r²SCAN single point with Bader charges (8 atoms, 864 k-points, spin-polarised): 43 s on 16 vCPUs (AMD EPYC)."]}}